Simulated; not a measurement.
{"formula": "NbPtB", "space_group": "Cmcm", "property": "plasma frequency and Fermi velocity", "method": {"name": "r²SCAN", "program": "The DFT code and BoltzTraP2 26.3.1", "known_error": "In our tests on 28 metals, its plasma frequencies missed the measured ones by 13% in the median and were mostly too high, most of all in the magnets Fe and FeSn, at 1.7 and 2.6 times the measured."}, "notes": ["BoltzTraP2 interpolated the bands from 450 irreducible k-points. The sums over the Fermi surface are at 300 K, without spin–orbit coupling. The plasma frequency is Drude's, unscreened. All electrons are taken to have one mean free path λ, which isn't calculated. Correlations that make electrons heavier are left out."], "values": {"plasma_frequency_eV": 4.61, "rms_fermi_velocity_1e5_m_per_s": 5.26, "resistivity_times_mean_free_path_1e-16_ohm_m2": 13.3, "lowest_plasma_frequency_eV": 2.99, "highest_plasma_frequency_eV": 5.24, "resistivity_times_mean_free_path_along_best_axis_1e-16_ohm_m2": 10.3, "resistivity_times_mean_free_path_along_worst_axis_1e-16_ohm_m2": 24.8}, "structure": {"cell": {"a": 3.45, "b": 14.003, "c": 3.147}, "sites": [["Nb", "4c", 0, 0.091, 0.25], ["Pt", "4c", 0, 0.3044, 0.25], ["B", "4c", 0, 0.4688, 0.25]], "relaxed_in": "r²SCAN", "starting_structure": "a calculated one from the Alexandria database"}, "ground_state": {"method": "r²SCAN", "program": "dft", "energy_above_hull_meV_per_atom": 8, "magnetic_order": "none"}, "notes_on_the_results": {"notes": ["The plasma frequency is 5.24 eV along c, 5.22 along a and 2.99 along b, with a root mean square of 4.61. On their own k-mesh, these sums have 0.37 states per eV and atom at the Fermi level.", "The resistivity times λ is 10.3 × 10⁻¹⁶ Ω m² along a, 11.5 along c and 24.8 along b, with a harmonic mean of 13.3."]}, "run_times": {"this_property": ["r²SCAN single point with band energies, 2 runs (6 atoms, 576 k-points): 12 s (bands at 194 k-points) and 14 s (bands at 320 k-points) on 4 vCPUs (AMD EPYC).", "r²SCAN single point with band energies (6 atoms, 576 k-points, bands at 450 k-points): 13 s on 16 vCPUs (AMD EPYC).", "BoltzTraP2, band interpolation and Boltzmann transport, 2 runs (6 atoms, 4 bands): 14 s (194 irreducible k-points) and 15 s (450 irreducible k-points) on 4 vCPUs (AMD EPYC).", "Together these used 7.1 vCPU-minutes."]}}